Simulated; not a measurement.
{"formula": "Gd2YMg3Pd2Au", "space_group": "Amm2", "property": "Bader charges", "method": {"name": "r²SCAN, with Bader's analysis of the density", "program": "our DFT code", "known_error": "In our tests on over 100 crystals, our DFT code's and VASP's mean charges of an element differed by 0.01 e in the median, and by about 0.3 e at most, in perchlorates, where our DFT code's match a calculation with all the electrons."}, "notes": ["A Bader charge is not an oxidation state: in a salt it's usually smaller, and in an alloy it also counts how the atoms share the space.", "Our own script averages the atoms' charges, and gives any maximum of the density on a bond between two like atoms of a non-metal or metalloid to those atoms.", "Electrons between the atoms, as in an electride, count as an atom's unless the density has a maximum there.", "The values leave out spin–orbit coupling.", "The remaining notes are on the crystal's structure and ground state.", "r²SCAN can choose the wrong magnetic order in a metal."], "structure": {"cell": {"a": 4.084, "b": 13.042, "c": 7.501}, "sites": [["Gd", "4d", 0, 0.2075, 0], ["Y", "2a", 0, 0, 0.3779], ["Mg", "2b", 0.5, 0, 0.0402], ["Mg", "4e", 0.5, 0.1228, 0.668], ["Pd", "4e", 0.5, 0.1662, 0.2925], ["Au", "2a", 0, 0, 0.7917]], "relaxed_in": "r²SCAN", "starting_structure": "a calculated one from the Open Quantum Materials Database"}, "values": {"mean_charges_e": {"Gd": 1.38, "Y": 1.59, "Mg": 1.35, "Pd": -2.59, "Au": -3.22}, "mean_basin_volumes_Å3": {"Gd": 20.1, "Y": 17.5, "Mg": 8.1, "Pd": 37.1, "Au": 43.5}}, "ground_state": {"method": "r²SCAN", "program": "our DFT code", "energy_above_hull_meV_per_atom": 4, "magnetic_order": "antiferromagnetic"}, "run_times": {"this_property": ["Our DFT code, r²SCAN single point with Bader charges (18 atoms, 240 k-points, spin-polarised): 74 s on 16 vCPUs (AMD EPYC)."]}}